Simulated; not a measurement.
{"formula": "NaScCl4", "space_group": "Pbcn", "property": "Seebeck coefficient against doping and temperature", "of": {"carriers": "holes"}, "method": {"name": "Boltzmann equation at a constant relaxation time, on HSE06's bands with spin–orbit coupling, as our own script fitted them to its levels and r²SCAN's", "program": "The DFT code and BoltzTraP2 26.3.1", "known_error": "In our only tests with gaps over 1 eV in r²SCAN, on three oxides and TiCoSb, whose gaps reach 2.2 eV, it fell short of all 14 measured coefficients, typically by a third. Our checks add no k-points between the lines that a note describes, so a value can occasionally be off by several times what they show, above all where many bands cross near an edge, as in a supercell."}, "notes": ["Each mass is that of one parabolic band with as many holes and the same conductivity or Seebeck coefficient.", "The values without an axis are for grains of all orientations side by side.", "While one sign of carrier conducts, the coefficient depends on how the relaxation time changes with energy, and not on its length. The second set of values has scattering in proportion to the density of states, which in doped crystals missed measurements by more, nearly always falling short, and sometimes had the wrong sign.", "Doping only moves the Fermi level in the static crystal's bands, which is crude at 10²¹ per cm³. Phonon drag and polarons are left out, and whether the crystal can be so doped or so heated isn't calculated.", "The remaining notes are on the crystal's structure and ground state.", "The gap of a halide in r²SCAN+rVV10 is typically 25 to 35% too narrow, by our tests."], "caution": "Some of these results are doubtful; see the notes after them.", "structure": {"cell": {"a": 6.092, "b": 15.35, "c": 6.347}, "sites": [["Na", "4c", 0, 0.1797, 0.25], ["Sc", "4c", 0, 0.4289, 0.25], ["Cl", "8d", 0.2298, 0.4498, 0.574], ["Cl", "8d", 0.239, 0.3205, 0.1038]], "relaxed_in": "r²SCAN+rVV10", "starting_structure": "a measured one from the Crystallography Open Database"}, "values": {"net_doping_per_cm3": [1e+18, 1e+19, 1e+20, 1e+21], "seebeck_coefficient_microvolt_per_K": {"300 K": [688, 490, 296, 133], "600 K": [782, 584, 386, 194], "900 K": [822, 623, 425, 228]}, "seebeck_coefficient_with_scattering_by_density_of_states_microvolt_per_K": {"300 K": [617, 419, 223, 56], "600 K": [720, 522, 324, 137], "900 K": [777, 579, 381, 188]}, "seebeck_coefficient_by_axis_microvolt_per_K": {"a": {"300 K": [710, 512, 316, 137], "600 K": [791, 593, 395, 200], "900 K": [827, 629, 430, 233]}, "b": {"300 K": [657, 459, 264, null], "600 K": [null, null, null, null], "900 K": [null, null, null, null]}, "c": {"300 K": [702, 504, 312, 155], "600 K": [798, 599, 402, 208], "900 K": [831, 633, 435, 237]}}, "conductivity_over_relaxation_time_1e18_per_ohm_m_s": {"300 K": [0.004, 0.039, 0.38, 2.9], "600 K": [0.0023, 0.023, 0.22, 2.0], "900 K": [0.0016, 0.016, 0.16, 1.4]}, "conductivity_over_relaxation_time_by_axis_1e18_per_ohm_m_s": {"a": {"300 K": [0.0038, 0.038, 0.38, 3.2], "600 K": [0.0025, 0.025, 0.24, 2.2], "900 K": [0.0018, 0.018, 0.18, 1.6]}, "b": {"300 K": [0.0044, 0.043, 0.41, null], "600 K": [null, null, null, null], "900 K": [null, null, null, null]}, "c": {"300 K": [0.0037, 0.037, 0.35, 2.9], "600 K": [0.0024, 0.024, 0.24, 2.2], "900 K": [0.0018, 0.018, 0.18, 1.7]}}, "fermi_level_below_the_valence_band_top_eV": {"300 K": [-0.15, -0.09, -0.03, 0.05], "600 K": [-0.37, -0.25, -0.13, 0.0], "900 K": [-0.61, -0.43, -0.25, -0.06]}, "conductivity_mass_in_electron_masses": {"300 K": [7.1, 7.1, 7.4, 9.8], "600 K": [12, 12, 13, 14], "900 K": [18, 18, 18, 20]}, "seebeck_mass_in_electron_masses": {"300 K": [4.5, 4.5, 4.6, 5.2], "600 K": [4.7, 4.7, 4.7, 4.6], "900 K": [4.2, 4.2, 4.2, 4.1]}, "highest_power_factor_over_relaxation_time_1e10_W_per_m_K2_s": {"300 K": 5.1, "600 K": 7.4, "900 K": 7.5}, "doping_at_that_power_factor_per_cm3": {"300 K": 7e+20, "600 K": 1e+21, "900 K": 1e+21}, "seebeck_coefficient_at_that_power_factor_microvolt_per_K": {"300 K": 151, "600 K": 194, "900 K": 228}, "gap_of_these_bands_eV": 5.31}, "ground_state": {"method": "r²SCAN+rVV10", "program": "dft", "energy_above_hull_meV_per_atom": 1, "magnetic_order": "none"}, "notes_on_the_results": {"notes": ["The holes are so heavy that they may hop rather than move in bands, which the calculation assumes.", "The bands are r²SCAN's, corrected by a fit to HSE06's own levels at 32 k-points. Near the edges the fit misses a point that is left out of it by about 3 meV, on average.", "The bands have a gap of 5.31 eV, against a gap of 4.23 eV in r²SCAN with spin–orbit coupling.", "The sums count the calculated bands' states within 1.2 eV of the band edges, with BoltzTraP2's limit on the Fermi function's argument (fd._FD_XMAX) set to 60. For the second set, our script finds the mean squared velocity at each energy in bins of 0.005 meV, on up to eight randomly shifted k-meshes.", "BoltzTraP2 interpolated the bands from 162 k-points that symmetry leaves distinct, and misses further points near the edges by about 4 meV. The crystal's lattice planes lie up to 15.3 Å apart, so each k-point near a band edge was put on a line of 16 across the zone, at right angles to those planes. As a check, the sums were repeated with lines of half as many, and with a Fourier series that is smoother from one line to the next, each time with other random shifts. That changes the given tables of Seebeck coefficients and conductivities by 5% or less, with a coefficient's size taken as at least 86 μV/K and at most 500. Any that it changes by over 5%, or doesn't give, is null, as is an axis's coefficient wherever its conductivity is. So is any mass or power factor that rests on one, or itself changes by over 10%, or whose best doping isn't settled.", "The highest power factor is sought among the dopings of 10¹⁷ to 10²¹ per cm³ that give the coefficient the carriers' own sign, and leave the Fermi level within 0.5 eV of the gap. At 600 and 900 K it is still rising at one of those limits.", "The remaining notes are on the crystal's structure and ground state.", "Learned potentials relaxed some other structures of this formula and put them higher, and DFT didn't calculate them, so one may still be lower."]}, "run_times": {"this_property": ["r²SCAN single point (24 atoms, 18 k-points): 14 s on 4 vCPUs (AMD EPYC).", "r²SCAN single point (24 atoms, 72 k-points): 11 s on 16 vCPUs (AMD EPYC).", "r²SCAN single point with band energies, 3 runs (24 atoms, 18 k-points): from 10 s (bands at 17 k-points) to 16 s (bands at 49 k-points) on 16 vCPUs (AMD EPYC), summing to 38 s.", "r²SCAN+SOC single point with band energies, 3 runs (24 atoms, 18 k-points): from 26 s (bands at 5 k-points) to 82 s (bands at 47 k-points) on 16 vCPUs (Intel Xeon), summing to 3.0 min.", "Gaussian-process model of a hybrid's correction to the bands, 3 runs: 2 s each on 4 vCPUs (AMD EPYC), summing to 6 s.", "HSE06+SOC single point with band energies, 3 runs (24 atoms, 8 k-points, bands at 9 k-points, light settings): 2.2 to 3.4 min each on 32 vCPUs, summing to 8.4 min.", "r²SCAN+SOC single point with band energies, 2 runs (24 atoms, 18 k-points): 74 s (bands at 70 k-points) and 3.5 min (bands at 69 k-points) on 16 vCPUs (Intel Xeon).", "BoltzTraP2, band interpolation and Boltzmann transport, 3 runs (24 atoms, 36 bands): from 25 s (90 irreducible k-points) to 33 s (162 irreducible k-points) on 4 vCPUs (AMD EPYC), summing to 90 s.", "Together these used 6.9 vCPU-hours."]}}